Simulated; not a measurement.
{"formula": "ZnV4(PO4)6", "space_group": "P-1", "property": "electric field gradients and quadrupole couplings", "method": {"name": "r²SCAN+U (U = 1 eV on V)", "program": "dft", "known_error": "In our tests on 74 crystals, none a known magnet or with a U, 83 quadrupole couplings lay typically 10% from the measured ones, but small ones can be far off, and in four salts with nearly degenerate d orbitals Fe's Mössbauer splittings were mostly 1.6 to 3 times too large."}, "notes": ["The gradients are for atoms at rest. Vzz is the tensor's principal value of largest size. A coupling is the size of eQVzz/h, for the isotope's tabulated quadrupole moment Q (Stone, IAEA, INDC(NDS)-0833, 2021). A site's number counts its element's sites in the structure's order.", "The gradients are those of the magnetic state, whose order, uneven filling of the orbitals or slight distortion can give a site a gradient or an asymmetry that the structure's symmetry forbids. Where it makes a site's atoms differ, the largest is given. An NQR line leaves out the hyperfine field of that order, which would split it.", "The remaining notes are on the crystal's structure and ground state.", "r²SCAN+U can choose the wrong magnetic order, or give one to a crystal that really has none.", "A U can give moments to a compound with one d electron that really has none, as it does the metal SrVO₃, and VO₂, whose ions really pair."], "caution": "Some of these results are doubtful; see the notes after them.", "structure": {"cell": {"a": 6.153, "b": 8.151, "c": 9.34, "alpha": 109.66, "beta": 105.72, "gamma": 101.8}, "sites": [["Zn", "1a", 0, 0, 0], ["V", "2i", 0.058, 0.7163, 0.5216], ["V", "2i", 0.3725, 0.4779, 0.1162], ["P", "2i", 0.1133, 0.6103, 0.8385], ["P", "2i", 0.2082, 0.1615, 0.7559], ["P", "2i", 0.3797, 0.2443, 0.3463], ["O", "2i", 0.0059, 0.1923, 0.6418], ["O", "2i", 0.0789, 0.5453, 0.6525], ["O", "2i", 0.0983, 0.5108, 0.1468], ["O", "2i", 0.1482, 0.8101, 0.9102], ["O", "2i", 0.1956, 0.9627, 0.6966], ["O", "2i", 0.2125, 0.2322, 0.9344], ["O", "2i", 0.2326, 0.2976, 0.4569], ["O", "2i", 0.2522, 0.0544, 0.2146], ["O", "2i", 0.3285, 0.5572, 0.9224], ["O", "2i", 0.3678, 0.7272, 0.5369], ["O", "2i", 0.4191, 0.3852, 0.2728], ["O", "2i", 0.4476, 0.2816, 0.762]], "relaxed_in": "r²SCAN+U (U = 1 eV on V)", "starting_structure": "a calculated one from the Materials Project"}, "values": {"sites": {"Zn": {"Vzz_1e21_V_per_m2": 11.2, "asymmetry": 0.2, "isotope": "67Zn", "quadrupole_coupling_size_MHz": 33.0, "highest_NQR_line_MHz": 9.84}, "V1": {"Vzz_1e21_V_per_m2": 3.46, "asymmetry": 0.71, "Vzz_axis": "towards a neighbouring O", "isotope": "51V", "quadrupole_coupling_size_MHz": 4.35, "highest_NQR_line_MHz": 0.882}, "V2": {"Vzz_1e21_V_per_m2": 7.86, "asymmetry": 0.33, "Vzz_axis": "towards a neighbouring O", "isotope": "51V", "quadrupole_coupling_size_MHz": 9.88, "highest_NQR_line_MHz": 2.09}, "P1": {"Vzz_1e21_V_per_m2": -3.61, "asymmetry": 0.31}, "P2": {"Vzz_1e21_V_per_m2": 2.72, "asymmetry": 0.62}, "P3": {"Vzz_1e21_V_per_m2": -3.8, "asymmetry": 0.12}, "O1": {"Vzz_1e21_V_per_m2": 10.4, "asymmetry": 0.42, "isotope": "17O", "quadrupole_coupling_size_MHz": 6.42, "highest_NQR_line_MHz": 1.87}, "O2": {"Vzz_1e21_V_per_m2": 8.68, "asymmetry": 0.87, "isotope": "17O", "quadrupole_coupling_size_MHz": 5.38, "highest_NQR_line_MHz": 1.45}, "O3": {"Vzz_1e21_V_per_m2": 9.36, "asymmetry": 0.57, "isotope": "17O", "quadrupole_coupling_size_MHz": 5.79, "highest_NQR_line_MHz": 1.65}, "O4": {"Vzz_1e21_V_per_m2": 9.41, "asymmetry": 0.26, "isotope": "17O", "quadrupole_coupling_size_MHz": 5.83, "highest_NQR_line_MHz": 1.72}, "O5": {"Vzz_1e21_V_per_m2": 10.7, "asymmetry": 0.1, "isotope": "17O", "quadrupole_coupling_size_MHz": 6.62, "highest_NQR_line_MHz": 1.98}, "O6": {"Vzz_1e21_V_per_m2": 9.38, "asymmetry": 0.58, "isotope": "17O", "quadrupole_coupling_size_MHz": 5.81, "highest_NQR_line_MHz": 1.65}, "O7": {"Vzz_1e21_V_per_m2": 9.43, "asymmetry": 0.13, "isotope": "17O", "quadrupole_coupling_size_MHz": 5.84, "highest_NQR_line_MHz": 1.74}, "O8": {"Vzz_1e21_V_per_m2": 8.05, "asymmetry": 0.45, "isotope": "17O", "quadrupole_coupling_size_MHz": 4.98, "highest_NQR_line_MHz": 1.44}, "O9": {"Vzz_1e21_V_per_m2": 10.0, "asymmetry": 0.72, "isotope": "17O", "quadrupole_coupling_size_MHz": 6.2, "highest_NQR_line_MHz": 1.72}, "O10": {"Vzz_1e21_V_per_m2": 9.28, "asymmetry": 0.26, "isotope": "17O", "quadrupole_coupling_size_MHz": 5.75, "highest_NQR_line_MHz": 1.7}, "O11": {"Vzz_1e21_V_per_m2": 10.0, "asymmetry": 0.45, "isotope": "17O", "quadrupole_coupling_size_MHz": 6.21, "highest_NQR_line_MHz": 1.8}, "O12": {"Vzz_1e21_V_per_m2": 8.6, "asymmetry": 0.32, "isotope": "17O", "quadrupole_coupling_size_MHz": 5.33, "highest_NQR_line_MHz": 1.57}}}, "ground_state": {"method": "r²SCAN+U", "program": "dft", "energy_above_hull_meV_per_atom": 34, "magnetic_order": "antiferromagnetic"}, "notes_on_the_results": {"notes": ["By Löwdin's projections, V1's d orbitals hold 3.05 electrons, and dxy + dx²−y² − (dxz + dyz)/2 − dz² is +0.55, with z along the axis of Vzz; V2's d orbitals hold 3.09 electrons, and dxy + dx²−y² − (dxz + dyz)/2 − dz² is +0.58, with z along the axis of Vzz. These counts move charge from anions to cations, so they compare only between sites with like neighbours, and to about 0.03 electron. A positive imbalance makes Vzz more positive, but uneven p orbitals, which aren't counted, often outweigh it.", "Where the asymmetry is near 1, Vzz's sign and axis say little.", "The remaining notes are on the crystal's structure and ground state.", "The electrons with a U may settle in several states, and this is the lowest that a search found in this cell."]}, "run_times": {"this_property": ["r²SCAN+U single point with electric field gradients (70 atoms, 48 k-points, spin-polarised): 3.7 min on 16 vCPUs (AMD EPYC).", "r²SCAN+U single point (70 atoms, 48 k-points, spin-polarised): 5.3 min on 16 vCPUs (AMD EPYC).", "Together these used 2.4 vCPU-hours."]}}